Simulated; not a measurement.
{"formula": "Pb0.867Hg0.133Te", "space_group": "Fm-3m", "property": "random alloy", "of": {"alloy": "Pb1-xHgxTe", "x": 0.133}, "method": {"name": "r²SCAN+rVV10 on a special quasirandom cell of 60 atoms, at 0 K and without the entropy of mixing; the gap is HSE06's without spin–orbit coupling, from that cell's highest filled level to its lowest empty one", "program": "The DFT code, and icet 4.0 for the arrangement"}, "notes": ["The gap is that of one small arrangement, whose outermost levels may lie on a few atoms, so it can differ in a larger cell.", "Neither end member was found to have moments, and the cell was calculated without spin.", "Spin–orbit coupling is left out, which may narrow the gap.", "The cell holds only 4 Hg atoms, so it is a rough stand-in for a random alloy.", "The distances are means over each shared site's 6 nearest atoms.", "Our list of phases has no other structure of this formula, so none was compared."], "caution": "Some of these results are doubtful; see the notes after them.", "values": {"band_gap_eV": 0.7, "mixing_energy_meV_per_atom": 15.2, "interaction_parameter_eV_per_shared_site": 0.264, "formation_energy_eV_per_atom": -0.418, "density_g_per_cm3": 8.22, "volume_Å3_per_atom": 33.74, "volume_above_vegards_law_percent": 1.5, "mean_nearest_neighbour_distances_Å": {"Pb–Te": 3.25, "Hg–Te": 3.18}}, "structure": {"cell": {"a": 6.463}, "sites": [[{"Pb": 0.867, "Hg": 0.133}, "4a", 0, 0, 0], ["Te", "4b", 0.5, 0.5, 0.5]], "relaxed_in": "r²SCAN+rVV10", "starting_structure": "one between the relaxed PbTe and HgTe, both begun in the structure of PbTe, which is a measured one from the Crystallography Open Database"}, "ground_state": {"method": "r²SCAN+rVV10", "program": "dft", "energy_above_hull_meV_per_atom": 28}, "notes_on_the_results": {"notes": ["By a learned potential, HgTe would distort in this structure and gain 65 meV per atom. Its energy and volume leave that out, while the alloy's cell was free to distort, so the mixing energy may be too low, and the departure from Vegard's law may be the distortion's.", "Among measured and predicted phases the hull is of PbTe (Fm-3m) and HgTe (F-43m), and lies 13 meV per atom below the end members in this structure, from which the mixing energy is taken.", "The structure is the supercell's average, in PbTe's symmetry, and the atoms lie up to 0.47 Å from its sites. A learned potential took the relaxation's first steps, and DFT finished it.", "The formation energy is relative to fcc Pb, solid Hg and trigonal Te."], "on_the_method": {"known_error": "In our tests on 27 semiconductors to which it gave under 1 eV, HSE06 missed the measured gap by 0.2 eV on average."}}, "run_times": {"this_property": ["r²SCAN+rVV10 single point, 7 runs (2 atoms): from 5 s (5×5×5 k-mesh, spin-polarised) to 10 s (8×8×8 k-mesh) on 4 vCPUs, summing to 47 s.", "r²SCAN+rVV10 single point (60 atoms, 60 k-points): 5.4 min on 16 vCPUs (AMD EPYC).", "r²SCAN+rVV10 relaxation, 4 runs (2 atoms): from 11 s (5×5×5 k-mesh, 5 steps) to 14 s (16×16×16 k-mesh, 4 steps) on 4 vCPUs, summing to 52 s.", "r²SCAN+rVV10 relaxation (60 atoms, 3×3×3 k-mesh, 2 steps): 3.0 min on 16 vCPUs (AMD EPYC).", "r²SCAN+rVV10 single point with band energies, 3 runs (2 atoms): from 6 s (5×5×5 k-mesh, bands at 13 k-points) to 8 s (9×9×9 k-mesh, bands at 132 k-points) on 4 vCPUs, summing to 21 s.", "r²SCAN+rVV10 single point with band energies, 4 runs (60 atoms, 18 k-points): from 3.1 min (bands at 15 k-points) to 6.7 min (bands at 51 k-points) on 16 vCPUs (AMD EPYC), summing to 20 min.", "r²SCAN+rVV10+SOC single point with band energies, 2 runs (2 atoms, 5×5×5 k-mesh): 5 s (with a search for the band edges over many further k-points) and 10 s (bands at 9 k-points) on 4 vCPUs (Intel Xeon).", "The learned potential PET-MAD, first guess at the structure, which DFT may not use (2 atoms): 14 s on 4 vCPUs (AMD EPYC).", "The learned potential PET-MAD, relaxations of the shaken end members, with the choice of their supercell (60 atoms): 2.5 min on 4 vCPUs (AMD EPYC).", "icet and the learned potential PET-MAD, search for a special quasirandom structure, and its relaxation to start DFT from (60 atoms): 53 s on 4 vCPUs (AMD EPYC).", "r²SCAN+rVV10 relaxation, unconverged, 2 runs (60 atoms, 3×3×3 k-mesh, 6 steps): 8.5 to 11 min each on 16 vCPUs (AMD EPYC).", "HSE06 single point with band energies (60 atoms, 4 k-points, bands at 3 k-points): 7.5 min on 32 vCPUs (AMD EPYC).", "Together these used 17 vCPU-hours.", "Of these, the runs added for a random alloy's supercell (methods run: r²SCAN+rVV10, a learned potential, HSE06) used 17 vCPU-hours.", "A calculation may also rest on runs that weren't added for it.", "Its runs, timed or not, include those on its pure end members."]}}